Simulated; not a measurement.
{"formula": "Ca3IrZn3", "space_group": "C2/m", "property": "orbital make-up of the electronic states", "method": {"name": "r²SCAN, with Löwdin's projections of the states", "program": "our DFT code", "known_error": "In our tests on 61 crystals, our DFT code and VASP agreed within 0.05 eV on a centre and 1 point on a share nine times in ten, but another choice of orbitals often changes a share by 10 to 60% of itself, and typically moves a centre by 0.1 eV, or by 0.3 for an early metal's d and 0.7 for a metal's p."}, "notes": ["Our DFT code projects the states on free atoms' orbitals, made orthogonal by Löwdin's method, and our own script averages over energy, so counts and shares are approximate.", "A shell's centre is the mean energy of the middle 80% of its filled states, over all its element's atoms, and its marks are the means around their 10% and 90% points. Its count includes its share of the bonds, so a formally empty shell has one too.", "In our tests against measurement (in arXiv:1505.05245 and arXiv:2007.11150), r²SCAN put the d states of Zn and Cd 1.6 to 3.2 eV too high.", "Energies are from the Fermi level, and states are counted down to −12 eV, or −17 for Zn 3d. A shell may have gaps between its marks, so its centre is a mean and needn't be a level. Weight in a distant band can pull a mark far out, and the centre too.", "Densities of states are of both spins, and are converged to about 5%, except beside narrow peaks and in dips. Those at the Fermi level are averaged over about 0.1 eV, so beside a steep edge they take in its tail.", "The empty d shell of Ca is projected on for the shares, and not for the counts.", "The d shell of Ca is wide enough to take in part of the neighbours' states, so its weight at the Fermi level can be too high.", "These states are calculated without spin–orbit coupling, which would split Ir 5d."], "caution": "Some of these results are doubtful; see the notes after them.", "structure": {"cell": {"a": 10.743, "b": 4.18, "c": 15.233, "beta": 106.45}, "sites": [["Ca", "4i", 0.0225, 0, 0.3885], ["Ca", "4i", 0.1118, 0, 0.9223], ["Ca", "4i", 0.2544, 0, 0.246], ["Ir", "4i", 0.277, 0, 0.6214], ["Zn", "4i", 0.3229, 0, 0.4635], ["Zn", "4i", 0.4046, 0, 0.9227], ["Zn", "4i", 0.4512, 0, 0.7676]], "relaxed_in": "r²SCAN", "starting_structure": "a calculated one from the Alexandria database"}, "values": {"filled_shells": {"Ir 5d": {"electrons_per_atom": 8.8, "centre_eV": -2.15, "lower_mark_eV": -3.8, "upper_mark_eV": -1.2}, "Zn 3d": {"electrons_per_atom": 10.0, "centre_eV": -7.29, "lower_mark_eV": -7.6, "upper_mark_eV": -7.0}}, "states_at_the_fermi_level_per_eV_per_atom": 0.54, "mean_states_per_eV_per_atom_in_ranges_from_the_fermi_level": {"−1.5 to 0 eV": 0.47, "−0.3 to 0 eV": 0.52, "0 to 0.3 eV": 0.52, "0 to 1.5 eV": 0.61}, "shares_at_the_fermi_level_percent": {"Ca 3d": 38, "Ir 5d": 10, "Zn 3d": 1, "the rest": 51}, "states_at_the_fermi_level_per_eV_per_atom_of_its_element": {"Ca 3d": 0.48, "Ir 5d": 0.39, "Zn 3d": 0.008}}, "ground_state": {"method": "r²SCAN", "program": "our DFT code", "energy_above_hull_meV_per_atom": 33, "magnetic_order": "none"}, "notes_on_the_results": {"notes": ["Within 1.5 eV of the Fermi level the density of states, per eV and atom and averaged over about 0.1 eV, is highest (0.69) at +1.25 eV. Within 1.5 eV of the Fermi level it is lowest (0.35) at −0.85 eV.", "The rest of the states lies in shells that aren't named, such as most elements' outer s, or in no orbital, as between the atoms. At the Fermi level it is so large that the named shells are a poor description. Most metals' empty p shells aren't projected on, so their neighbours' counts and shares take in part of that weight."]}, "run_times": {"this_property": ["Our DFT code, r²SCAN single point with density of states, 2 runs (14 atoms, 9×9×9 k-mesh, 17×17×17 k-mesh for the density of states): 4.0 to 4.3 min each on 16 vCPUs (AMD EPYC).", "Of these, the runs added for the analysis of the shells (methods run: r²SCAN) used 64 vCPU-minutes.", "Of these, the runs added for the analysis of the Fermi level (methods run: r²SCAN) used 68 vCPU-minutes.", "A calculation may also rest on runs that weren't added for it."]}}